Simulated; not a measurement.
{"formula": "CaAu8Ga2", "space_group": "C2/m", "property": "electric field gradients and quadrupole couplings", "method": {"name": "r²SCAN", "program": "dft", "known_error": "These runs use's own PAW data, which differ from the ground state's."}, "notes": ["The gradients are for atoms at rest. Vzz is the tensor's principal value of largest size. A coupling is the size of eQVzz/h, for the isotope's tabulated quadrupole moment Q (Stone, IAEA, INDC(NDS)-0833, 2021). A site's number counts its element's sites in the structure's order.", "Spin–orbit coupling is left out, which can move the gradients at and beside Au. In our tests it moved some heavy elements' by next to nothing, and Bi's in Bi₂Se₃ by over half."], "caution": "Some of these results are doubtful; see the notes after them.", "structure": {"cell": {"a": 16.565, "b": 3.646, "c": 7.285, "beta": 113.07}, "sites": [["Ca", "2a", 0, 0, 0], ["Au", "4i", 0.0935, 0, 0.452], ["Au", "4i", 0.1747, 0, 0.9624], ["Au", "4i", 0.331, 0, 0.7308], ["Au", "4i", 0.4525, 0, 0.2802], ["Ga", "4i", 0.2967, 0, 0.322]], "relaxed_in": "r²SCAN", "starting_structure": "a calculated one from the Alexandria database"}, "values": {"sites": {"Ca": {"Vzz_1e21_V_per_m2": -2.74, "asymmetry": 0.98, "isotope": "43Ca", "quadrupole_coupling_size_MHz": 2.7, "highest_NQR_line_MHz": 0.518}, "Au1": {"Vzz_1e21_V_per_m2": 5.01, "asymmetry": 0.18, "Vzz_axis": "at 54° to its shortest bond (to Ga)", "isotope": "197Au", "quadrupole_coupling_size_MHz": 66.2, "highest_NQR_line_MHz": 33.3}, "Au2": {"Vzz_1e21_V_per_m2": 11.5, "asymmetry": 0.62, "Vzz_axis": "at 88° to its shortest bond (to Ga)", "isotope": "197Au", "quadrupole_coupling_size_MHz": 152, "highest_NQR_line_MHz": 80.7}, "Au3": {"Vzz_1e21_V_per_m2": 16.3, "asymmetry": 0.34, "Vzz_axis": "at 53° to its shortest bond (to Ga)", "isotope": "197Au", "quadrupole_coupling_size_MHz": 215, "highest_NQR_line_MHz": 110}, "Au4": {"Vzz_1e21_V_per_m2": 11.4, "asymmetry": 0.45, "Vzz_axis": "at 41° to its shortest bond (to Ga)", "isotope": "197Au", "quadrupole_coupling_size_MHz": 151, "highest_NQR_line_MHz": 77.9}, "Ga": {"Vzz_1e21_V_per_m2": -4.95, "asymmetry": 0.48, "isotope": "69Ga", "quadrupole_coupling_size_MHz": 20.5, "highest_NQR_line_MHz": 10.6}}}, "ground_state": {"method": "r²SCAN", "program": "dft", "energy_above_hull_meV_per_atom": 70, "magnetic_order": "none"}, "notes_on_the_results": {"notes": ["At Au1, a coarser mesh of k-points changes the gradient by 7%.", "By Löwdin's projections in the DFT code, Au2's d orbitals hold 9.69 electrons, and dxy + dx²−y² − (dxz + dyz)/2 − dz² is −0.02, with z along the axis of Vzz; Au3's d orbitals hold 9.68 electrons, and dxy + dx²−y² − (dxz + dyz)/2 − dz² is −0.02, with z along the axis of Vzz; Au4's d orbitals hold 9.70 electrons, and dxy + dx²−y² − (dxz + dyz)/2 − dz² is 0.00, with z along the axis of Vzz. These counts move charge from anions to cations, so they compare only between sites with like neighbours, and to about 0.03 electron. A positive imbalance makes Vzz more positive, but uneven p orbitals, which aren't counted, often outweigh it.", "The gradient at Au1, Au2, Au3 and Au4 is less sure than the known error says. Those of linear gold(I) were 11 to 38% too small, and those of square-planar gold(III) up to 1.9 mm/s off, most of all where the measured one is near zero.", "At Ca and Ga, a coarser mesh of k-points may change the gradient by up to a quarter, or by 0.04 × 10²¹ V/m² where it is small.", "Where the asymmetry is near 1, Vzz's sign and axis say little.", "The remaining notes are on the crystal's structure and ground state.", "Started from a learned potential's guess instead, DFT relaxes the crystal into another form, with space group C2/m and 18.76 Å³ per atom, which is 35 meV per atom lower, and which the energy above the hull doesn't count."]}, "run_times": {"this_property": ["r²SCAN single point with electric field gradients (11 atoms, 1,080 k-points): 58 s on 16 vCPUs (Intel Xeon).", "r²SCAN single point with electric field gradients on a coarser k-mesh as a check (11 atoms, 450 k-points): 41 s on 4 vCPUs (Intel Xeon).", "r²SCAN single point (11 atoms, 450 k-points): 15 s on 16 vCPUs (AMD EPYC).", "Together these used 22 vCPU-minutes."]}}